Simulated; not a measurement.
{"formula": "CeFeSi", "space_group": "P4/nmm", "property": "orbital make-up of the electronic states", "method": {"name": "r²SCAN, with Löwdin's projections of the states", "program": "our DFT code", "known_error": "In our tests on 61 crystals, our DFT code and VASP agreed within 0.05 eV on a centre and 1 point on a share nine times in ten, but another choice of orbitals often changes a share by 10 to 60% of itself, and typically moves a centre by 0.1 eV, or by 0.3 for an early metal's d and 0.7 for a metal's p."}, "notes": ["Our DFT code projects the states on free atoms' orbitals, made orthogonal by Löwdin's method, and our own script averages over energy, so counts and shares are approximate.", "A shell's centre is the mean energy of the middle 80% of its filled states, over all its element's atoms, and its marks are the means around their 10% and 90% points. Its count includes its share of the bonds, so a formally empty shell has one too.", "Energies are from the Fermi level, and states are counted down to −12 eV, or −17 for Ce 5d and Si 3p. A shell may have gaps between its marks, so its centre is a mean and needn't be a level. Weight in a distant band can pull a mark far out, and the centre too.", "Densities of states are of both spins, and are converged to about 5%, except beside narrow peaks and in dips. Those at the Fermi level are averaged over about 0.1 eV, so beside a steep edge they take in its tail.", "The rest of the states lies in shells that aren't named, such as most elements' outer s, or in no orbital, as between the atoms. Most metals' empty p shells aren't projected on, so their neighbours' counts and shares take in part of that weight.", "The d shell of Ce is wide enough to take in part of the neighbours' states, so its weight in the filled states and at the Fermi level can be too high.", "These states are calculated without spin–orbit coupling, which would split Ce 4f.", "The remaining notes are on the crystal's structure and ground state.", "A real form can lie above another if it is made at high pressure or temperature. DFT can also misrank two forms, as r²SCAN puts rutile above anatase, and hcp Co above bcc.", "r²SCAN leaves the 4f electron of trivalent Ce at the Fermi level, which can make an insulator a metal. A partly filled 4f shell has several states in r²SCAN, and a calculation can end in one that is up to 0.1 eV per atom above the lowest. r²SCAN puts the magnetic metals Cr, Fe and Co too low in energy beside many of their compounds, so one that has been made can seem unstable, most of all where that element is among its competing phases.", "r²SCAN can give a metal moments that are too large, or that the real one lacks, and can choose the wrong order."], "caution": "The crystal's structure or ground state is in some doubt; see the notes after the results.", "structure": {"origin_choice": 2, "cell": {"a": 4.106, "c": 6.709}, "sites": [["Ce", "2c", 0.25, 0.25, 0.315], ["Fe", "2a", 0.75, 0.25, 0], ["Si", "2c", 0.25, 0.25, 0.8278]], "relaxed_in": "r²SCAN", "starting_structure": "a calculated one from the Materials Project"}, "values": {"filled_shells": {"Ce 5d": {"electrons_per_atom": 2.5, "centre_eV": -2.03, "lower_mark_eV": -6.3, "upper_mark_eV": -0.3}, "Ce 4f": {"electrons_per_atom": 1.1, "centre_eV": -0.45, "lower_mark_eV": -2.0, "upper_mark_eV": -0.1}, "Fe 3d": {"electrons_per_atom": 6.9, "centre_eV": -1.87, "lower_mark_eV": -3.6, "upper_mark_eV": -0.5}, "Si 3p": {"electrons_per_atom": 2.9, "centre_eV": -2.83, "lower_mark_eV": -4.4, "upper_mark_eV": -1.1}}, "states_at_the_fermi_level_per_eV_per_atom": 0.92, "mean_states_per_eV_per_atom_in_ranges_from_the_fermi_level": {"−1.5 to 0 eV": 1.24, "−0.3 to 0 eV": 1.27, "0 to 0.3 eV": 0.86, "0 to 1.5 eV": 2.78}, "shares_at_the_fermi_level_percent": {"Ce 4f": 44, "Ce 5d": 21, "Fe 3d": 21, "Si 3p": 7, "the rest": 7}, "states_at_the_fermi_level_per_eV_per_atom_of_its_element": {"Ce 5d": 0.59, "Ce 4f": 1.21, "Fe 3d": 0.59, "Si 3p": 0.19}}, "ground_state": {"method": "r²SCAN", "program": "our DFT code", "energy_above_hull_meV_per_atom": 29, "magnetic_order": "antiferromagnetic"}, "notes_on_the_results": {"notes": ["Within 1.5 eV of the Fermi level the density of states, per eV and atom and averaged over about 0.1 eV, is highest (5.48) at +1.40 eV. Within 1.5 eV of the Fermi level it is lowest (0.69) at −1.10 eV.", "The remaining notes are on the crystal's structure and ground state.", "Another structure of this formula, one from Alexandria in space group C2/m, lies 10 meV per atom below the crystal.", "In its magnetic order, a distortion strains the crystal by up to 0.5% and shifts atoms by up to 0.02 Å, which is averaged out in the structure that is given."]}, "run_times": {"this_property": ["Our DFT code, r²SCAN single point with density of states (12 atoms, 243 k-points, 1,280-point k-mesh for the density of states, spin-polarised): 47 s on 16 vCPUs (AMD EPYC)."]}}